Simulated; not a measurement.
{"formula": "Cu2In2SiS6", "space_group": "Cc", "property": "effective masses", "method": {"name": "r²SCAN without spin–orbit coupling or phonons, as the bare bands' conductivity masses, averaged over each edge's carriers at 300 K", "program": "The DFT code and BoltzTraP2 26.3.1"}, "notes": ["A carrier's mass is the harmonic mean over directions.", "The distance to the next band is the least at one k-point, among the states within 0.1 eV of the edge.", "The remaining notes are on the crystal's structure and ground state.", "r²SCAN puts Cu's and Ag's filled d levels too high, so such a compound's gap is typically 0.6 to 1.1 eV too narrow, and can close."], "caution": "Some of these results are doubtful; see the notes after them.", "structure": {"cell": {"a": 11.919, "b": 6.812, "c": 12.011, "beta": 110.34}, "sites": [["Cu", "4a", 0, 0.1156, 0], ["Cu", "4a", 0.2008, 0.2714, 0.6548], ["In", "4a", 0.0167, 0.3814, 0.3053], ["In", "4a", 0.3416, 0.0711, 0.9984], ["Si", "4a", 0.267, 0.2407, 0.2401], ["S", "4a", 0.0196, 0.2276, 0.4967], ["S", "4a", 0.1906, 0.2607, 0.0536], ["S", "4a", 0.1947, 0.0119, 0.7912], ["S", "4a", 0.2143, 0.5, 0.3048], ["S", "4a", 0.3824, 0.2496, 0.6087], ["S", "4a", 0.4546, 0.242, 0.3069]], "relaxed_in": "r²SCAN", "starting_structure": "a calculated one from the Materials Project"}, "values": {"electron_mass_mₑ": 0.24, "electron_masses_by_direction_mₑ": {"at 9° from [10−1]": 0.21, "at 9° from [101]": 0.25, "along b": 0.26}, "electron_density_of_states_mass_mₑ": 0.23, "effective_density_of_conduction_states_at_300_K_per_cm3": 2.7e+18, "conduction_bottom_at": "Γ", "distance_to_the_next_conduction_band_eV": 0.75, "hole_mass_mₑ": 2.0, "hole_masses_by_direction_mₑ": {"along b": 1.4, "at 4° from c": 2.1, "at 4° from the normal to the bc plane": 3.9}, "hole_density_of_states_mass_mₑ": 2.1, "effective_density_of_valence_states_at_300_K_per_cm3": 7.6e+19, "valence_top_at": "Γ", "distance_to_the_next_valence_band_eV": 0.01}, "ground_state": {"method": "r²SCAN", "program": "dft", "energy_above_hull_meV_per_atom": 47, "magnetic_order": "none"}, "notes_on_the_results": {"notes": ["The gap of these bands, 0.78 eV, is well under HSE06's with spin–orbit coupling, 1.68, so a light band's mass is probably too light."], "on_the_method": {"known_error": "These bands' gap is far from HSE06's, which our tests don't cover, and a light band's mass can then be off by a factor of two or more."}}, "run_times": {"this_property": ["r²SCAN single point with band energies, 6 runs (22 atoms, 64 k-points): from 14 s (bands at 34 k-points) to 86 s (bands at 320 k-points) on 16 vCPUs (AMD EPYC), summing to 6.0 min.", "BoltzTraP2, band interpolation and Boltzmann transport (22 atoms, 8 bands, 615 irreducible k-points): 16 s on 4 vCPUs (AMD EPYC).", "Together these used 97 vCPU-minutes."]}}